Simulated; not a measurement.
{"formula": "La2MgZn4In3", "space_group": "P-4m2", "property": "relaxed structure and formation energy", "method": {"name": "r²SCAN", "program": "dft", "known_error": "On alloys and other crystals with few anions or none in our tests, it missed measured formation enthalpies by 0.05 eV per atom and volumes by 1.5% on average. Its competing phases and elements may have used any of our builds. Put on one zero, their energies agreed within 0.13 meV per atom in nine of ten, but about one magnetic run in fifty ended in another state."}, "notes": ["A learned potential took the relaxation's first steps, and DFT finished it. No distortion of lower symmetry was looked for, except any that an order of spins or orbitals brings, so the crystal may be unstable against one.", "The hull is built from a list of measured and predicted phases of these elements, in the same method. Most of those were relaxed by a learned potential and then loosely by DFT, which in a few left the potential's cell as it was.", "The states at the Fermi level are averaged over about 0.1 eV.", "A label such as Zn1 counts that element's sites, in the structure's order.", "Our list of phases has no other structure of this formula, so none was compared."], "values": {"formation_energy_eV_per_atom": -0.452, "energy_above_hull_meV_per_atom": 22, "cohesive_energy_eV_per_atom": 2.72, "band_gap_eV": 0.0, "states_at_fermi_level_per_eV_per_atom": 0.35, "unenhanced_sommerfeld_coefficient_mJ_per_K2_per_mol_of_atoms": 0.82, "density_g_per_cm3": 6.61, "volume_Å3_per_atom": 22.8, "magnetic_order": "none", "dimensions_of_bonding": 3, "is_polar": false, "nearest_neighbours_Å": {"Zn–In": 2.59, "Mg–Zn": 2.74, "La–In": 3.41}, "neighbours": {"La": "6 In (4 at 3.41 and 2 at 3.69 Å), 8 Zn (4 at 3.46 and 4 at 3.52 Å) and 2 Mg at 3.69 Å", "Mg": "4 Zn at 2.74 Å, 4 In at 3.18 Å and 4 La at 3.69 Å [distorted cuboctahedron]", "Zn1 and Zn2": "4 In at 2.69 Å, 4 Zn at 3.18 Å and 4 La at 3.52 Å [distorted cuboctahedron]", "Zn3": "3 In (1 at 2.59 and 2 at 2.74 Å), 2 Mg at 2.74 Å and 4 La at 3.46 Å", "In1": "4 Zn at 2.74 Å, 4 Mg at 3.18 Å and 4 La at 3.69 Å [distorted cuboctahedron]", "In2": "5 Zn (1 at 2.59 and 4 at 2.69 Å) and 4 La at 3.41 Å"}, "lowest_mixture_of_other_formulas": [{"formula": "LaZn2In2", "space_group": "I4/mmm", "share_of_atoms": 0.5, "formation_energy_eV_per_atom": -0.514, "structure_is_by_analogy": true}, {"formula": "LaMgZn2In", "space_group": "I-4m2", "share_of_atoms": 0.5, "formation_energy_eV_per_atom": -0.435, "structure_is_from": "Alexandria"}], "energy_above_that_mixture_meV_per_atom": 22}, "structure": {"cell": {"a": 4.498, "c": 11.272}, "sites": [["La", "2g", 0, 0.5, 0.2597], ["Mg", "1a", 0, 0, 0], ["Zn", "1c", 0.5, 0.5, 0.5], ["Zn", "1d", 0, 0, 0.5], ["Zn", "2g", 0, 0.5, 0.8619], ["In", "1b", 0.5, 0.5, 0], ["In", "2g", 0, 0.5, 0.6317]], "relaxed_in": "r²SCAN", "before_relaxation": {"source": "a calculated one from the Alexandria database", "space_group": "P-4m2", "cell": {"a": 4.52, "c": 11.374}, "sites": [["La", "2g", 0, 0.5, 0.2592], ["Mg", "1a", 0, 0, 0], ["Zn", "1c", 0.5, 0.5, 0.5], ["Zn", "1d", 0, 0, 0.5], ["Zn", "2g", 0, 0.5, 0.8619], ["In", "1b", 0.5, 0.5, 0], ["In", "2g", 0, 0.5, 0.6329]]}}, "notes_on_the_results": {"notes": ["The formation energy is relative to double hcp La, hcp Mg, hcp Zn and tetragonal In.", "No lower state came from starting with parallel or opposed spins."]}, "run_times": {"relaxation_and_ground_state": ["The learned potential PET-MAD, first guess at the structure, which DFT may not use (10 atoms): 19 s on 4 vCPUs (AMD EPYC).", "r²SCAN single point, 9 runs: from 13 s (10 atoms, 128 k-points, light settings) to 36 s (20 atoms, 64 k-points, spin-polarised, light settings) on 4 vCPUs (AMD EPYC), summing to 3.8 min.", "r²SCAN single point, 2 runs (20 atoms, 64 k-points, spin-polarised, light settings): 18 to 22 s each on 16 vCPUs (AMD EPYC).", "r²SCAN relaxation, 2 runs (10 atoms, 5 steps): 11 s (196 k-points) and 14 s (384 k-points) on 16 vCPUs (AMD EPYC).", "r²SCAN single point with band energies (10 atoms, 196 k-points, bands at 121 k-points): 15 s on 16 vCPUs (AMD EPYC).", "Together these used 38 vCPU-minutes."]}}